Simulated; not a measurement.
{"formula": "ErZrSb", "space_group": "I4/mmm", "property": "surface energy and work function", "of": {"face": "(1 1 0)", "termination": "half a plane of Zr, with ErSb at 1.50 Å beneath it as cut"}, "method": {"name": "r²SCAN on a slab", "program": "our DFT code", "known_error": "In our r²SCAN tests on four faces of Fe and Ni, work functions were 0.25 to 1.0 eV too low, and Fe's mean surface energy matched measurement; other magnets' are untested."}, "notes": ["The slab was started in the crystal's magnetic order, and no other was tried at the face.", "The surface stress is rough: in our test on one face of a metal, it went from 0.8 to 1.9 N/m with the mesh and the thickness.", "The cut leaves half of one plane on each side, and a face that ends in a whole plane can have very different values.", "The slab is bare and stoichiometric. A learned potential (PET-OMat) chose its cut and starting positions, from which r²SCAN relaxed it. A reconstruction may have been missed, and no other thickness was tried.", "The values leave out spin–orbit coupling.", "The remaining notes are on the crystal's structure and ground state.", "Er is calculated as trivalent, with its 4f electrons held in the core, so their moment and levels are left out. Its PAW file is pslibrary's, regenerated with an added f projector that was set by agreement with VASP.", "The ground state's values with spin–orbit coupling are our DFT code's without it, plus the changes that VASP finds in r²SCAN, since our DFT code can't add it with our PAW files that hold 4f electrons in the core."], "caution": "Some of these results are doubtful; see the notes after them.", "structure": {"cell": {"a": 4.252, "c": 16.484}, "sites": [["Er", "4e", 0, 0, 0.1761], ["Zr", "4c", 0, 0.5, 0], ["Sb", "4e", 0, 0, 0.3655]], "relaxed_in": "r²SCAN", "starting_structure": "a calculated one from the Materials Project", "slab": {"atoms": 48, "thickness_A": 12.0, "surface_cell": {"a": 6.01, "b": 16.48, "gamma": 90.0}}}, "values": {"surface_energy_J_per_m2": 1.24, "work_function_eV": 3.48, "tensile_surface_stress_averaged_over_directions_N_per_m": 1.1, "outer_atoms_move_out_from_slab_middle_A": {"Zr": -0.22}}, "ground_state": {"method": "r²SCAN", "program": "our DFT code", "energy_above_hull_meV_per_atom": 0, "magnetic_order_without_4f_moments": "ferromagnetic", "kind_of_order_is_decided_in_this_method": false}, "notes_on_the_results": {"notes": ["Those differ slightly, which adds to the error of any difference between the runs, and can by itself fail a check.", "The cut breaks 8.1 Er–Sb (3.08 Å), 8.1 Er–Zr (3.60 Å), 8.1 Zr–Sb (3.07 Å), 4.0 Er–Er (3.87 Å) and 4.0 Zr–Zr (3.01 Å) bonds per nm², for the two new faces together.", "Another cut of this face gives 1.24 J/m², as the mean of its two sides.", "The remaining notes are on the crystal's structure and ground state.", "The magnetic order is undecided, since the lowest states are too close to rank with confidence. DFT often gives a metal weak moments, outside its 4f shells, that the real one lacks, so this one's may not be real. In the real crystal, ordered 4f spins can induce such weak moments, and set their order."]}, "run_times": {"this_property": ["The learned potential PET-OMat, first guess at the structure, which DFT may not use (6 atoms): 9 s on 4 vCPUs (AMD EPYC).", "The learned potential PET-OMat, screening and relaxations of candidate slabs, 3 runs (at most 96 atoms): from 26 s (1 face) to 1.7 min (12 faces) on 16 vCPUs (AMD EPYC), summing to 2.7 min.", "Our DFT code, r²SCAN relaxation in a fixed cell, 5 runs (spin-polarised, cell with vacuum): from 32 s (12 atoms, 81 k-points, 4 steps) to 13 min (36 atoms, 27 k-points, 6 steps) on 16 vCPUs (Intel Xeon), summing to 26 min.", "Our DFT code, r²SCAN single point, 2 runs: 61 s (12 atoms, 169 k-points, cell with vacuum) and 81 s (6 atoms, 1,352 k-points) on 4 vCPUs (Intel Xeon).", "Our DFT code, r²SCAN single point, 15 runs (spin-polarised): from 73 s (6 atoms, 1,352 k-points) to 26 min (36 atoms, 52 k-points, cell with vacuum) on 16 vCPUs (Intel Xeon), summing to 1.8 h.", "Our DFT code, r²SCAN relaxation in a fixed cell (18 atoms, 45 k-points, spin-polarised, cell with vacuum, 5 steps): 26 min on 16 vCPUs (Intel Xeon).", "Our DFT code, r²SCAN relaxation in a fixed cell (36 atoms, 27 k-points, spin-polarised, cell with vacuum, 5 steps): 68 min on 32 vCPUs (Intel Xeon).", "Our DFT code, r²SCAN relaxation in a fixed cell, with its SCF unconverged (36 atoms, 27 k-points, spin-polarised, cell with vacuum): 19 min on 16 vCPUs (Intel Xeon).", "Together these used 85 vCPU-hours.", "These runs were for 6 cuts of its faces together."]}}